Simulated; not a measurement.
{"formula": "RbAlTe2", "space_group": "I4/mcm", "property": "effective masses", "method": {"name": "r²SCAN+rVV10 without spin–orbit coupling or phonons, as the bare bands' conductivity masses, averaged over each edge's carriers at 300 K", "program": "The DFT code and BoltzTraP2 26.3.1", "known_error": "In our tests against HSE06 with spin–orbit coupling, r²SCAN's mean masses were 8% off for the electrons of 12 semiconductors and 13% off for the holes of nine, which were mostly too light."}, "notes": ["A carrier's mass is the harmonic mean over directions.", "The distance to the next band is the least at one k-point, among the states within 0.1 eV of the edge.", "Spin–orbit coupling on its heavy atoms can change the masses markedly.", "Coordinates of k are in the reciprocal axes of the conventional cell.", "The remaining notes are on the crystal's structure and ground state.", "The gap in r²SCAN+rVV10 is typically 20 to 30% too narrow, by our tests.", "With spin–orbit coupling a gap in r²SCAN+rVV10 is usually too narrow, so it needn't be nearer the real one than the gap without."], "caution": "Some of these results are doubtful; see the notes after them.", "structure": {"cell": {"a": 8.787, "c": 6.982}, "sites": [["Rb", "4a", 0, 0, 0.25], ["Al", "4b", 0, 0.5, 0.25], ["Te", "8h", 0.1605, 0.6605, 0]], "relaxed_in": "r²SCAN+rVV10", "starting_structure": "a calculated one, made by putting other elements into a structure from the Materials Project or the Crystallography Open Database and relaxing it with the learned potential PET-OMat"}, "values": {"electron_mass_mₑ": 0.38, "electron_masses_by_direction_mₑ": {"in the ab plane": 0.39, "along c": 0.36}, "electron_density_of_states_mass_mₑ": 0.37, "effective_density_of_conduction_states_at_300_K_per_cm3": 5.6e+18, "conduction_bottom_at": "zone-boundary point k = (1, 0, 0)", "distance_to_the_next_conduction_band_eV": 1.51, "hole_mass_mₑ": 0.78, "hole_masses_by_direction_mₑ": {"in the ab plane": 0.7, "along c": 1.0}, "hole_density_of_states_mass_mₑ": 2.8, "effective_density_of_valence_states_at_300_K_per_cm3": 1.2e+20, "valence_top_at": "near k = (0.17, 0.17, 0)", "distance_to_the_next_valence_band_eV": 0.0}, "ground_state": {"method": "r²SCAN+rVV10", "program": "dft", "energy_above_hull_meV_per_atom": 0, "magnetic_order": "none"}, "notes_on_the_results": {"notes": ["With spin–orbit coupling the valence top is at Γ, so the holes' masses may differ from these."]}, "run_times": {"this_property": ["r²SCAN+rVV10 single point with band energies, 2 runs (8 atoms, 32 k-points): 5 s (bands at 1 k-point) and 15 s (bands at 27 k-points) on 4 vCPUs (Intel Xeon).", "r²SCAN+rVV10 single point with band energies, 5 runs (8 atoms, 32 k-points): from 5 s (bands at 248 k-points) to 20 s (bands at 320 k-points) on 16 vCPUs, summing to 52 s.", "BoltzTraP2, band interpolation and Boltzmann transport (8 atoms, 4 bands, 633 irreducible k-points): 14 s on 4 vCPUs (Intel Xeon).", "Together these used 16 vCPU-minutes."]}}